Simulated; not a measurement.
{"formula": "BaLa3Cr3TiO12", "space_group": "Pmmm", "property": "phonon spectrum", "method": {"name": "harmonic phonons by finite displacements in r²SCAN+U", "program": "Our DFT code for the forces and phonopy 4.13 for the interpolation, with our own scripts for the force constants and sums", "known_error": "In our tests of r²SCAN, 11 of 136 crystals with a measured structure had an imaginary mode, and in 7 crystals whose lowest mode was at 20i to 73i cm⁻¹, VASP's lay within 9 cm⁻¹ of it."}, "notes": ["The force constants are from frozen waves at 8 distinct wavevectors, on a superlattice that is at least 7 Å across.", "The LO–TO splitting is from Born charges and ε∞ found by perturbation theory in our DFT code with PBEsol+U, on the crystal as relaxed in PBEsol+U, with a U of 2.8 eV on Cr, so the longitudinal modes and the highest frequency are less sure than the rest.", "The zone's boundary is listed only where a wave doubles the cell.", "The dispersion's lines are in the reciprocal axes of the conventional cell, and run from Γ up to the wave that doubles the primitive cell. A point with * is interpolated, which is least sure for the lowest branches, and can make a real mode imaginary. At ζ = 0 the longitudinal modes have their shift for that direction. On a superlattice under 10 Å across, a low mode with * can be off by half or more, as one was in our test of HfVGe.", "A negative frequency is an imaginary one.", "Wavevectors q are in the reciprocal axes of the conventional cell.", "The remaining notes are on the crystal's structure and ground state.", "In our tests on oxides, the gap in r²SCAN with a U missed measured ones by 0.5 eV on average, and was about as often too wide as too narrow.", "r²SCAN+U can choose the wrong magnetic order, or give one to a crystal that really has none."], "caution": "Some of these results are doubtful; see the notes after them.", "structure": {"cell": {"a": 3.905, "b": 5.549, "c": 11.009}, "sites": [["Ba", "1a", 0, 0, 0], ["La", "1c", 0, 0, 0.5], ["La", "2r", 0, 0.5, 0.2565], ["Cr", "1h", 0.5, 0.5, 0.5], ["Cr", "2s", 0.5, 0, 0.2521], ["Ti", "1f", 0.5, 0.5, 0], ["O", "1e", 0, 0.5, 0], ["O", "1g", 0, 0.5, 0.5], ["O", "2q", 0, 0, 0.2608], ["O", "4v", 0.5, 0.2508, 0.376], ["O", "4v", 0.5, 0.2628, 0.1303]], "relaxed_in": "r²SCAN+U (U = 1 eV on Cr and 1.4 eV on Ti)", "starting_structure": "a calculated one from the Materials Project"}, "values": {"has_imaginary_modes": true, "most_imaginary_frequency_cm-1": -172, "most_imaginary_at": "q = (1/2, 0, 0)", "highest_frequency_cm-1": 804, "optical_frequencies_at_gamma_cm-1": [-118, 61, 63, 71, 73, 74, 86, 89, 102, 117, 130, 133, 140, 168, 168, 169, 181, 220, 222, 230, 232, 242, 250, 257, 259, 269, 273, 278, 290, 296, 297, 313, 334, 339, 350, 352, 355, 356, 380, 390, 429, 429, 458, 479, 486, 534, 546, 581, 587, 591, 592, 610, 633, 648, 747, 757, 773], "frequencies_at_zone_boundary_cm-1": {"q = (1/2, 0, 0)": [-172, -153, -141, -65, 55, 79, 83, 89, 90, 98, 102, 103, 107, 135, 136, 138, 145, 162, 167, 176, 179, 179, 198, 264, 278, 287, 297, 299, 303, 336, 349, 352, 354, 361, 364, 372, 380, 382, 393, 396, 397, 401, 403, 415, 421, 469, 473, 524, 534, 574, 575, 581, 627, 630, 639, 646, 729, 769, 788, 804], "q = (1/2, 0, 1/2)": [-168, -126, -111, -95, -42, 57, 76, 82, 86, 90, 91, 94, 111, 118, 124, 136, 140, 149, 188, 195, 201, 217, 222, 227, 230, 233, 326, 327, 341, 346, 346, 347, 349, 351, 371, 372, 377, 382, 384, 384, 385, 404, 417, 420, 433, 436, 489, 523, 534, 573, 576, 588, 624, 630, 639, 646, 738, 755, 795, 803], "q = (1/2, 1/2, 0)": [-142, -96, 59, 63, 79, 85, 87, 88, 89, 105, 106, 108, 113, 114, 124, 131, 135, 150, 163, 180, 236, 257, 263, 264, 271, 273, 284, 288, 290, 292, 308, 332, 342, 345, 361, 368, 375, 386, 391, 414, 423, 427, 434, 437, 455, 459, 475, 493, 537, 567, 575, 581, 627, 629, 636, 647, 762, 767, 776, 799], "q = (1/2, 1/2, 1/2)": [-134, -95, -81, 68, 69, 79, 82, 89, 104, 105, 106, 109, 110, 116, 126, 132, 171, 180, 193, 204, 222, 224, 227, 239, 259, 278, 282, 291, 313, 314, 316, 318, 330, 334, 350, 369, 404, 406, 409, 414, 415, 420, 421, 423, 457, 461, 475, 494, 546, 571, 573, 574, 627, 627, 636, 648, 764, 765, 777, 798], "q = (0, 0, 1/2)": [-97, 49, 51, 53, 60, 62, 73, 82, 86, 91, 98, 99, 111, 122, 130, 144, 148, 163, 184, 197, 221, 236, 238, 244, 245, 252, 253, 263, 264, 268, 281, 282, 290, 301, 312, 329, 335, 360, 360, 364, 393, 397, 411, 418, 452, 460, 480, 492, 534, 546, 580, 591, 592, 610, 633, 648, 736, 740, 762, 771], "q = (0, 1/2, 0)": [59, 60, 63, 65, 75, 83, 92, 104, 113, 140, 143, 145, 165, 168, 170, 172, 177, 178, 185, 188, 217, 236, 240, 247, 250, 255, 263, 267, 270, 271, 276, 276, 301, 310, 320, 332, 332, 339, 352, 352, 354, 354, 383, 383, 476, 476, 510, 512, 535, 559, 579, 592, 592, 595, 610, 633, 726, 735, 752, 759], "q = (0, 1/2, 1/2)": [60, 60, 60, 62, 68, 89, 103, 104, 140, 153, 155, 159, 162, 162, 164, 174, 176, 176, 180, 190, 216, 221, 229, 238, 246, 256, 259, 259, 271, 273, 274, 287, 309, 315, 322, 324, 339, 344, 349, 351, 355, 365, 368, 378, 482, 488, 501, 508, 535, 574, 582, 583, 592, 592, 610, 630, 736, 739, 740, 753]}, "dispersion_cm-1": {"(ζ, 0, 0)": {"ζ = 0": [-118, 0, 0, 0, 61, 63, 71, 74, 86, 88, 89, 102, 130, 133, 140, 168, 168, 169, 169, 181, 222, 230, 232, 242, 250, 254, 257, 259, 269, 273, 278, 290, 296, 309, 313, 334, 339, 352, 355, 356, 380, 390, 429, 429, 443, 458, 479, 486, 544, 546, 581, 587, 592, 601, 633, 648, 719, 747, 757, 773], "ζ = 1/4*": [-136, -22, 59, 62, 65, 80, 86, 96, 97, 108, 108, 113, 118, 118, 120, 122, 136, 150, 165, 170, 179, 202, 209, 243, 264, 267, 281, 289, 289, 314, 325, 328, 334, 340, 344, 349, 354, 357, 378, 379, 391, 395, 425, 427, 436, 463, 471, 479, 540, 567, 577, 581, 613, 622, 631, 647, 723, 758, 768, 783], "ζ = 1/2": [-172, -153, -141, -65, 55, 79, 83, 89, 90, 98, 102, 103, 107, 135, 136, 138, 145, 162, 167, 176, 179, 179, 198, 264, 278, 287, 297, 299, 303, 336, 349, 352, 354, 361, 364, 372, 380, 382, 393, 396, 397, 401, 403, 415, 421, 469, 473, 524, 534, 574, 575, 581, 627, 630, 639, 646, 729, 769, 788, 804]}, "(0, ζ, 0)": {"ζ = 0": [-118, 0, 0, 0, 61, 63, 73, 74, 85, 86, 90, 117, 130, 133, 140, 154, 168, 168, 181, 186, 220, 222, 230, 233, 244, 250, 257, 259, 269, 273, 278, 290, 296, 297, 313, 334, 339, 350, 352, 356, 380, 386, 422, 429, 453, 458, 479, 486, 534, 581, 587, 591, 591, 592, 611, 648, 720, 747, 757, 773], "ζ = 1/4*": [-45, 50, 55, 60, 63, 75, 82, 85, 93, 96, 112, 129, 141, 154, 162, 168, 169, 180, 186, 201, 214, 225, 226, 245, 250, 252, 255, 260, 265, 270, 270, 284, 304, 307, 329, 329, 334, 352, 352, 354, 361, 366, 391, 415, 459, 474, 496, 499, 535, 574, 581, 591, 592, 592, 610, 639, 731, 742, 743, 771], "ζ = 1/2": [59, 60, 63, 65, 75, 83, 92, 104, 113, 140, 143, 145, 165, 168, 170, 172, 177, 178, 185, 188, 217, 236, 240, 247, 250, 255, 263, 267, 270, 271, 276, 276, 301, 310, 320, 332, 332, 339, 352, 352, 354, 354, 383, 383, 476, 476, 510, 512, 535, 559, 579, 592, 592, 595, 610, 633, 726, 735, 752, 759]}, "(0, 0, ζ)": {"ζ = 0": [-118, 0, 0, 0, 61, 63, 71, 73, 74, 89, 102, 113, 117, 131, 140, 168, 168, 169, 181, 185, 220, 230, 232, 235, 242, 250, 257, 259, 269, 273, 278, 290, 296, 297, 313, 339, 340, 350, 355, 356, 380, 390, 428, 429, 441, 458, 479, 492, 534, 546, 581, 591, 592, 611, 633, 648, 714, 747, 758, 773], "ζ = 1/4*": [-109, 29, 32, 55, 60, 63, 68, 73, 76, 90, 96, 114, 114, 128, 135, 155, 156, 166, 185, 193, 227, 227, 231, 238, 242, 251, 257, 267, 267, 273, 276, 280, 290, 312, 314, 316, 344, 357, 358, 368, 372, 400, 417, 425, 445, 462, 479, 492, 534, 546, 581, 591, 592, 611, 633, 648, 722, 746, 760, 772], "ζ = 1/2": [-97, 49, 51, 53, 60, 62, 73, 82, 86, 91, 98, 99, 111, 122, 130, 144, 148, 163, 184, 197, 221, 236, 238, 244, 245, 252, 253, 263, 264, 268, 281, 282, 290, 301, 312, 329, 335, 360, 360, 364, 393, 397, 411, 418, 452, 460, 480, 492, 534, 546, 580, 591, 592, 610, 633, 648, 736, 740, 762, 771]}}, "density_of_states": {"bin_width_cm-1": 50, "percent_of_modes": [1, 12, 11, 7, 7, 8, 10, 11, 5, 5, 2, 6, 6, 0, 3, 4, 0], "percent_imaginary": 2.6}, "mean_frequency_cm-1": null, "zero_point_energy_meV_per_atom": null, "vibrational_entropy_J_per_K_mol_atoms": null, "isochoric_heat_capacity_J_per_K_mol_atoms": null}, "ground_state": {"method": "r²SCAN+U", "program": "our DFT code", "energy_above_hull_meV_per_atom": 26, "magnetic_order": "antiferromagnetic"}, "notes_on_the_results": {"notes": ["There are imaginary modes at 6 of the 8 wavevectors that were calculated. The lowest calculated mode is 172i cm⁻¹ at q = (1/2, 0, 0). It has 99% of its kinetic energy on O. O moves furthest. So the crystal would distort at 0 K, unless zero-point motion prevents it. Heat can make such a structure stable, which harmonic phonons can't show.", "The optical frequencies at Γ are without the shift of the longitudinal modes, which takes none above the highest.", "The sums over the modes don't count as values, since they need every mode to be real. With every imaginary mode, which is 2.6% of all, taken as a real one of the same size, the sums over the zone give a mean frequency of 327 cm⁻¹, a zero-point energy of 60.8 meV per atom, and at 298 K an entropy of 22.4 and a heat capacity of 19.7 J/(K·mol of atoms). The lowest gap in the spectrum runs from 524 to 534 cm⁻¹.", "The forces are those of its calculated antiferromagnetic order at 0 K."]}, "run_times": {"this_property": ["Our DFT code, r²SCAN+U single point, 97 runs (spin-polarised): from 56 s (40 atoms, 48 k-points) to 4.9 min (80 atoms, 24 k-points) on 16 vCPUs (AMD EPYC), summing to 3.2 h.", "Our DFT code, PBEsol+U single point (40 atoms, 18 k-points, spin-polarised): 31 s on 4 vCPUs (AMD EPYC).", "Our DFT code, PBEsol+U single point (40 atoms, 105 k-points, spin-polarised): 24 s on 16 vCPUs (AMD EPYC).", "Our DFT code, PBEsol+U relaxation (40 atoms, 18 k-points, spin-polarised, 7 steps): 19 s on 16 vCPUs (AMD EPYC).", "Our DFT code, PBEsol+U single point with band energies, 2 runs (40 atoms, 105 k-points, spin-polarised): 32 s (bands at 16 k-points) and 47 s (bands at 48 k-points) on 16 vCPUs (AMD EPYC).", "Our DFT code, PBEsol+U DFPT permittivity and Born charges with their ground state (40 atoms, 32 k-points, further k-points of its own for the field's response, spin-polarised): 4.3 min on 16 vCPUs (AMD EPYC).", "phonopy, phonon spectrum and thermal properties from given force constants (20 atoms): 4 s on 4 vCPUs (AMD EPYC).", "phonopy, phonon density of states from given force constants (20 atoms): 2 s on 4 vCPUs (AMD EPYC).", "phonopy, phonon dispersion from given force constants (20 atoms): 1 s on 4 vCPUs (AMD EPYC).", "Together these used 53 vCPU-hours."]}}